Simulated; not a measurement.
{"formula": "Y3Ni2Au", "space_group": "P4/mmm", "property": "Mössbauer parameters", "of": {"nucleus": "197Au"}, "method": {"name": "r²SCAN", "program": "dft", "known_error": "Those of linear gold(I) were 11 to 38% too small, and those of square-planar gold(III) up to 1.9 mm/s off, most of all where the measured one is near zero."}, "notes": ["Spin–orbit coupling is left out, which can move the gradients at and beside Au. In our tests it moved some heavy elements' by next to nothing, and Bi's in Bi₂Se₃ by over half.", "The line was fitted to shifts from −1.47 to +2.45 mm/s, so one outside that range may be further off."], "structure": {"cell": {"a": 3.427, "c": 10.449}, "sites": [["Y", "1a", 0, 0, 0], ["Y", "2g", 0, 0, 0.3181], ["Ni", "2h", 0.5, 0.5, 0.1598], ["Au", "1d", 0.5, 0.5, 0.5]], "relaxed_in": "r²SCAN", "starting_structure": "a calculated one from the Alexandria database"}, "values": {"sites": {"Au": {"isomer_shift_mm_per_s": null, "quadrupole_splitting_mm_per_s": -0.5, "Vzz_1e21_V_per_m2": -4.75, "asymmetry": 0, "Vzz_axis": "along c"}}}, "ground_state": {"method": "r²SCAN", "program": "dft", "energy_above_hull_meV_per_atom": 65, "magnetic_order": "none"}, "notes_on_the_results": {"notes": ["The parameters are for atoms at rest. Velocities are for the γ ray of 77.3 keV. The splitting has the sign of eQVzz, for the ground level's tabulated quadrupole moment Q of +547 mb (Stone, IAEA, INDC(NDS)-0833, 2021).", "At Au the isomer shift comes out as +6.28 mm/s.", "By Löwdin's projections in the DFT code, Au's d orbitals hold 9.60 electrons, and dxy + dx²−y² − (dxz + dyz)/2 − dz² is +0.01, with z along the axis of Vzz. These counts move charge from anions to cations, so they compare only between sites with like neighbours, and to about 0.03 electron. A positive imbalance makes Vzz more positive, but uneven p orbitals, which aren't counted, often outweigh it.", "The isomer shift is against a source in Pt, from the density at the nucleus by a straight line that is fitted to the measured shifts of 12 sites. It misses those by nearly a fifth of their range, so the shift isn't given as a value."]}, "run_times": {"this_property": ["r²SCAN single point with electric field gradients (6 atoms, 3,240 k-points): 82 s on 4 vCPUs (Intel Xeon).", "r²SCAN single point with electric field gradients on a coarser k-mesh as a check (6 atoms, 1,536 k-points): 24 s on 4 vCPUs (Intel Xeon).", "r²SCAN single point (6 atoms, 726 k-points): 16 s on 4 vCPUs (AMD EPYC).", "Together these used 8.1 vCPU-minutes."]}}